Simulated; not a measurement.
{"formula": "V2Ru5P", "space_group": "Pbam", "property": "Mössbauer parameters", "of": {"nucleus": "99Ru"}, "method": {"name": "r²SCAN", "program": "dft", "known_error": "In our tests its isomer shifts missed 11 measured ones by 0.06 mm/s on average, of a range of 1.9."}, "notes": ["The parameters are for atoms at rest. Velocities are for the γ ray of 89.4 keV. The coupling is eQVzz, for the excited level's tabulated quadrupole moment Q of +231 mb (Stone, IAEA, INDC(NDS)-0833, 2021). A site's number counts its element's sites in the structure's order.", "The isomer shift is against Ru metal, from the density at the nucleus by a straight line that is fitted to the measured shifts of 11 sites. Four of those are complex ions, which we calculated in salts of our own choice. We haven't compared this nucleus's calculated couplings with measured ones."], "structure": {"cell": {"a": 5.202, "b": 10.005, "c": 4.006}, "sites": [["V", "4g", 0.1429, 0.1415, 0], ["Ru", "2b", 0, 0, 0.5], ["Ru", "4g", 0.1692, 0.3941, 0], ["Ru", "4h", 0.1209, 0.7303, 0.5], ["P", "2d", 0, 0.5, 0.5]], "relaxed_in": "r²SCAN", "starting_structure": "a guess, made by putting other elements into another crystal's structure, and relaxing or resizing it with learned potentials"}, "values": {"sites": {"Ru1": {"isomer_shift_mm_per_s": -0.2, "quadrupole_coupling_mm_per_s": 0.58, "Vzz_1e21_V_per_m2": 7.45, "asymmetry": 0.14, "Vzz_axis": "at 56° to its shortest bond (to V)"}, "Ru2": {"isomer_shift_mm_per_s": -0.17, "quadrupole_coupling_mm_per_s": 0.16, "Vzz_1e21_V_per_m2": 2.04, "asymmetry": 0.26, "Vzz_axis": "at 85° to its shortest bond (to P)"}, "Ru3": {"isomer_shift_mm_per_s": -0.08, "quadrupole_coupling_mm_per_s": 0.27, "Vzz_1e21_V_per_m2": 3.43, "asymmetry": 0.12, "Vzz_axis": "at 45° to its shortest bond (to P)"}}, "mean_isomer_shift_mm_per_s": -0.14}, "ground_state": {"method": "r²SCAN", "program": "dft", "energy_above_hull_meV_per_atom": 0, "magnetic_order": "none"}, "notes_on_the_results": {"notes": ["By Löwdin's projections, Ru1's d orbitals hold 7.36 electrons, and dxy + dx²−y² − (dxz + dyz)/2 − dz² is +0.06, with z along the axis of Vzz; Ru2's d orbitals hold 7.39 electrons, and dxy + dx²−y² − (dxz + dyz)/2 − dz² is −0.01, with z along the axis of Vzz; Ru3's d orbitals hold 7.33 electrons, and dxy + dx²−y² − (dxz + dyz)/2 − dz² is +0.06, with z along the axis of Vzz. These counts move charge from anions to cations, so they compare only between sites with like neighbours, and to about 0.03 electron. A positive imbalance makes Vzz more positive, but uneven p orbitals, which aren't counted, often outweigh it."]}, "run_times": {"this_property": ["r²SCAN single point with electric field gradients, 2 runs (16 atoms): 16 s (448 k-points) and 26 s (864 k-points) on 16 vCPUs (AMD EPYC).", "r²SCAN single point (16 atoms, 448 k-points): 24 s on 16 vCPUs (AMD EPYC).", "Together these used 18 vCPU-minutes."]}}